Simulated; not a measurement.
{"material": "amorphous SiO₂/largely crystalline HfO₂ with an oxide layer of 50% Be and 50% Mg, at 10.9×10¹⁴ cations/cm²", "family": "thinner and thicker dipole layers between amorphous silica and largely crystalline hafnia", "design": {"dopant": "Be", "codopant": "Mg", "share": 50, "cations": 12}, "added_cations_1e14_per_cm2": {"Be": 5.44, "Mg": 5.44}, "method": "Learned potentials made this structure. NEP89 quenched the two films, and PET-MAD relaxed them, and then, with every mass set to 25 u, melted the middle of the stack at 5000 K, held it at 3200 K for 4.5 ps, cooled it to 1400 K in 9 ps and then to 100 K, and relaxed it. r²SCAN at 500 eV (PAW, Γ point, dipole correction) then relaxed it for up to 12 steps, towards 0.12 eV/Å. Atoms tagged 0 stayed where the potentials put them, and those tagged 2 moved as one body. The undoped stacks' and crystalline oxides' values were calculated beforehand in the DFT code, with the same PAW files. A threshold shift is the vacuum step of a blank, which is the same stack with a layer of HfO₂, less this stack's. The blank's layer has as many cations as this one. What HSE06 adds to the blank is taken from a blank with eight. No cell was tested for whether bonds still join the silica to the hafnia.", "check_against_measurements": "At this dose the method failed its check. With La, Al and Y, mean shifts from the blank were 0.37 V off, where predicting no shift gives 0.29, though the three came out in the measured order. From the stack with no layer, which wasn't the check's zero, they were 0.20 V off. The measured values were interpolated or scaled from other doses, and the other elements and quantities are unchecked at this one. No measured shift was compared for Be. Measured with Mg alone, in other stacks: −0.2 V (Ritzenthaler et al., ICICDT 2015) and −0.5 V (Sato et al., VLSI Symposium 2008), both at unknown doses.", "limits": "There is no silicon channel, gate metal or fixed charge, and the layer was put at the interface by hand. The potentials have no explicit long-range electrostatics. PET-MAD's energies favour large dipoles more than r²SCAN's do, so it probably exaggerates differences between layers. The slab's free faces can set its gap. The melt's height is fixed by an assumed volume for each oxide, which the added thickness mostly repeats.", "note": "This is one small glass. Its step scatters from glass to glass by 0.6 to 1.2 V, depending on the layer, so only the mean of many is a prediction. A state's shares are as the DFT code divides it among the atoms, and another division would give other shares.", "zero_of_the_shifts": "The blank only adds HfO₂ to HfO₂, which should shift nothing, yet its vacuum step lies 0.41 ± 0.05 V from that of the stack with no layer, for an unknown cause. So the zero of these shifts is unsure by about that much, and those from the blank were mostly more negative than the measured ones. This layer's mean shift is negative from the blank and positive from the stack with no layer, so the calculation doesn't show which way it moves a threshold.", "threshold_shift_of_all_cells_V": {"mean": -0.399, "standard_error": 0.084, "cells": 128, "mean_from_the_stack_with_no_layer": 0.011}, "r2SCAN": {"vacuum_step_hafnia_less_silica_eV": -1.819, "slab_gap_eV": 4.059, "highest_filled_state_shares": {"Si": 0.01, "O": 0.94, "Hf": 0.03, "Mg": 0.01, "Be": 0.02}, "lowest_empty_state_shares": {"Si": 0.0, "O": 0.4, "Hf": 0.6, "Mg": 0.0, "Be": 0.0}, "threshold_shift_V": -0.152, "largest_force_left_eV_per_angstrom": 0.086, "dopants": {"Be": {"effective_coordination_number": 3.42, "oxygen_bond_angstrom": 1.597, "share_of_its_oxygens_on_Si": 0.28, "share_of_its_oxygens_on_Hf": 0.78}, "Mg": {"effective_coordination_number": 4.15, "oxygen_bond_angstrom": 2.002, "share_of_its_oxygens_on_Si": 0.44, "share_of_its_oxygens_on_Hf": 0.76}}, "Si_O_Si_bridges": 41, "oxygens_on_one_Si": 14, "O_O_bonds": 0}, "structure_from_the_learned_potentials": {"cell_angstrom": [10.5, 10.5, 28.0], "elements": "Si O Si O O Si Si O Si O O O O Si O Si O O O O Si O Si O O Si Si Si O O O O Si O O Si O O O Si O O O Si O Si O O O O O O O Si Si O O O O O O O Si Si Si O Si O O Si O O O Hf O O O Hf Hf O Hf O O O O O O O O O O Hf O O O Hf O O O Hf O O O O O Hf O O O Hf O Hf O Hf Hf O Hf O O O O O Hf Hf O Hf Hf O O O Hf O Hf Hf O O Hf O O O Hf O Hf Hf Mg Mg O Mg Mg Be O Be O O Be Mg Be O O O O O Be O Mg O O Be", "tags": "000011000110111111111010000111101010110101001101010011001110000000001100122111212212122122211111112122112221221221221211122211112212211221222111111111111111111111111111", "positions_angstrom": [[4.75, 7.036, 8.571], [2.42, 5.132, 5.825], [0.911, 1.338, 6.09], [9.968, 1.146, 5.321], [2.099, 7.279, 14.506], [7.268, 5.523, 9.256], [4.015, 5.354, 6.202], [6.361, 6.863, 8.781], [9.177, 10.267, 5.754], [10.239, 7.737, 9.776], [5.772, 0.415, 11.736], [8.077, 5.046, 7.923], [6.121, 5.894, 17.626], [3.469, 0.998, 10.737], [6.165, 4.603, 10.032], [2.971, 7.297, 13.182], [2.575, 4.592, 10.453], [8.406, 5.441, 10.48], [4.488, 1.154, 9.459], [2.017, 8.921, 9.345], [1.675, 4.903, 9.165], [4.184, 5.686, 7.811], [2.968, 8.484, 10.551], [8.884, 2.545, 8.035], [4.571, 6.675, 5.414], [6.017, 2.934, 6.177], [1.333, 4.062, 6.418], [7.114, 1.142, 11.273], [3.839, 5.844, 16.238], [10.481, 5.62, 12.007], [3.531, 9.88, 11.116], [9.097, 10.41, 7.394], [3.203, 4.446, 11.934], [2.568, 8.235, 5.434], [7.086, 2.741, 11.726], [8.727, 3.839, 7.062], [3.496, 5.842, 12.687], [7.103, 1.082, 9.629], [7.56, 3.459, 5.973], [9.838, 4.712, 10.834], [10.188, 4.301, 6.425], [6.436, 5.185, 12.751], [1.618, 2.688, 5.584], [0.97, 7.788, 8.786], [1.875, 6.438, 8.76], [0.509, 1.683, 10.893], [4.386, 8.223, 7.51], [3.528, 1.41, 12.351], [6.209, 0.022, 7.429], [9.996, 0.937, 9.858], [0.701, 8.116, 7.252], [10.209, 9.089, 5.233], [0.097, 4.729, 9.436], [5.136, 4.953, 16.683], [6.171, 10.5, 5.799], [0.667, 1.459, 7.689], [10.159, 3.115, 11.324], [1.614, 6.506, 17.28], [4.144, 7.471, 10.032], [5.818, 1.536, 5.338], [7.659, 10.104, 5.224], [1.819, 3.884, 7.94], [4.148, 8.184, 5.888], [5.887, 1.155, 8.539], [1.2, 8.951, 5.947], [4.926, 4.071, 5.785], [9.696, 1.158, 8.28], [5.078, 9.391, 5.298], [2.031, 1.668, 10.27], [6.137, 4.077, 11.594], [1.77, 10.483, 5.959], [5.759, 2.565, 7.748], [4.286, 3.927, 17.653], [4.294, 2.352, 22.352], [0.293, 9.356, 20.764], [7.05, 3.956, 19.148], [9.104, 4.72, 14.244], [5.01, 9.878, 18.635], [6.96, 7.602, 21.249], [1.644, 0.658, 19.087], [4.296, 5.851, 22.351], [3.15, 0.603, 22.774], [9.416, 0.905, 18.788], [5.593, 7.601, 22.722], [0.947, 4.94, 15.406], [0.296, 5.854, 20.764], [5.544, 9.355, 20.765], [9.529, 7.166, 18.481], [0.341, 4.102, 22.719], [8.07, 2.352, 20.96], [8.072, 5.853, 20.959], [3.938, 0.845, 16.21], [8.715, 7.969, 13.07], [0.836, 2.89, 16.862], [2.992, 0.098, 14.512], [8.088, 5.705, 18.439], [8.835, 10.436, 14.456], [2.966, 2.518, 15.563], [8.4, 4.103, 22.772], [2.286, 4.49, 16.978], [5.541, 2.354, 20.765], [3.152, 7.604, 22.773], [8.012, 2.032, 16.438], [0.499, 9.025, 17.927], [0.29, 2.352, 20.761], [9.545, 2.352, 22.348], [3.149, 4.103, 22.776], [6.616, 9.419, 13.862], [5.591, 4.102, 22.721], [9.548, 9.352, 22.352], [6.78, 0.526, 19.148], [9.545, 5.852, 22.349], [0.344, 0.604, 22.721], [9.629, 3.636, 15.971], [1.709, 4.103, 21.248], [2.822, 9.354, 20.962], [2.069, 1.834, 13.839], [5.544, 5.852, 20.764], [0.092, 2.524, 14.376], [7.092, 7.554, 19.15], [5.458, 1.005, 14.834], [8.402, 0.605, 22.776], [4.296, 9.353, 22.35], [6.959, 0.603, 21.25], [8.638, 5.359, 16.592], [9.128, 9.21, 18.681], [4.751, 10.322, 13.3], [3.005, 9.69, 17.254], [2.819, 2.354, 20.963], [2.823, 5.852, 20.962], [0.492, 2.272, 18.694], [5.592, 0.604, 22.723], [1.708, 0.602, 21.247], [8.806, 6.621, 14.742], [4.236, 1.202, 18.243], [8.071, 9.353, 20.968], [1.71, 7.603, 21.247], [8.196, 9.498, 17.05], [8.402, 7.6, 22.775], [0.343, 7.604, 22.72], [6.958, 4.103, 21.247], [1.962, 3.803, 19.01], [7.283, 0.102, 15.646], [7.842, 2.178, 18.453], [0.421, 4.382, 13.487], [6.243, 7.541, 13.272], [4.483, 7.91, 18.506], [10.09, 7.541, 11.654], [9.513, 1.288, 13.296], [5.713, 7.052, 18.582], [4.341, 8.217, 13.258], [1.712, 9.945, 18.075], [10.278, 7.371, 15.83], [9.378, 3.589, 18.295], [8.169, 9.571, 13.278], [4.048, 2.821, 19.232], [1.126, 6.562, 15.555], [0.694, 0.977, 12.341], [5.892, 4.264, 15.46], [8.301, 0.361, 12.037], [2.156, 3.649, 12.885], [2.126, 7.85, 11.833], [6.418, 5.144, 14.34], [4.585, 3.649, 11.773], [3.242, 7.649, 16.974], [5.602, 9.96, 16.783], [6.843, 6.594, 14.811], [0.243, 7.452, 17.414]]}, "structure_after_r2SCAN": {"cell_angstrom": [10.5, 10.5, 28.0], "elements": "Si O Si O O Si Si O Si O O O O Si O Si O O O O Si O Si O O Si Si Si O O O O Si O O Si O O O Si O O O Si O Si O O O O O O O Si Si O O O O O O O Si Si Si O Si O O Si O O O Hf O O O Hf Hf O Hf O O O O O O O O O O Hf O O O Hf O O O Hf O O O O O Hf O O O Hf O Hf O Hf Hf O Hf O O O O O Hf Hf O Hf Hf O O O Hf O Hf Hf O O Hf O O O Hf O Hf Hf Mg Mg O Mg Mg Be O Be O O Be Mg Be O O O O O Be O Mg O O Be", "tags": "000011000110111111111010000111101010110101001101010011001110000000001100122111212212122122211111112122112221221221221211122211112212211221222111111111111111111111111111", "positions_angstrom": [[4.75, 7.036, 8.571], [2.42, 5.132, 5.825], [0.911, 1.338, 6.09], [9.968, 1.146, 5.321], [2.154, 7.222, 14.537], [7.251, 5.511, 9.232], [4.015, 5.354, 6.202], [6.361, 6.863, 8.781], [9.177, 10.267, 5.754], [10.212, 7.712, 9.732], [5.734, 0.396, 11.642], [8.077, 5.046, 7.923], [6.044, 5.646, 17.389], [3.473, 0.948, 10.693], [6.157, 4.543, 9.949], [2.965, 7.197, 13.163], [2.527, 4.592, 10.44], [8.377, 5.427, 10.466], [4.477, 1.089, 9.412], [2.005, 8.907, 9.371], [1.652, 4.913, 9.146], [4.184, 5.686, 7.811], [2.951, 8.426, 10.564], [8.884, 2.545, 8.035], [4.571, 6.675, 5.414], [6.017, 2.934, 6.177], [1.333, 4.062, 6.418], [7.092, 1.103, 11.227], [3.752, 5.596, 16.004], [10.431, 5.58, 11.993], [3.527, 9.824, 11.116], [9.097, 10.41, 7.394], [3.164, 4.355, 11.898], [2.568, 8.235, 5.434], [7.068, 2.698, 11.689], [8.727, 3.839, 7.062], [3.435, 5.717, 12.709], [7.118, 1.093, 9.593], [7.56, 3.459, 5.973], [9.814, 4.692, 10.788], [10.188, 4.301, 6.425], [6.376, 5.165, 12.617], [1.618, 2.688, 5.584], [0.97, 7.788, 8.786], [1.881, 6.443, 8.75], [0.526, 1.651, 10.83], [4.386, 8.223, 7.51], [3.523, 1.358, 12.297], [6.209, 0.022, 7.429], [9.982, 0.904, 9.842], [0.701, 8.116, 7.252], [10.209, 9.089, 5.233], [0.068, 4.767, 9.394], [5.043, 4.716, 16.463], [6.171, 10.5, 5.799], [0.667, 1.459, 7.689], [10.196, 3.096, 11.254], [1.518, 6.307, 17.088], [4.14, 7.434, 10.036], [5.818, 1.536, 5.338], [7.659, 10.104, 5.224], [1.819, 3.884, 7.94], [4.148, 8.184, 5.888], [5.887, 1.155, 8.539], [1.2, 8.951, 5.947], [4.926, 4.071, 5.785], [9.696, 1.158, 8.28], [5.078, 9.391, 5.298], [2.045, 1.635, 10.215], [6.102, 4.014, 11.503], [1.77, 10.483, 5.959], [5.759, 2.565, 7.748], [4.205, 3.704, 17.451], [4.17, 2.106, 22.109], [0.17, 9.109, 20.52], [6.951, 3.727, 18.918], [8.969, 4.468, 14.056], [4.925, 9.596, 18.384], [6.836, 7.355, 21.006], [1.554, 0.435, 18.847], [4.172, 5.604, 22.108], [3.027, 0.356, 22.53], [9.327, 0.678, 18.566], [5.469, 7.354, 22.478], [0.881, 4.784, 15.179], [0.172, 5.608, 20.52], [5.42, 9.108, 20.522], [9.419, 6.97, 18.267], [0.217, 3.855, 22.475], [7.946, 2.105, 20.717], [7.948, 5.606, 20.715], [3.891, 0.667, 16.045], [8.581, 7.815, 12.921], [0.732, 2.717, 16.65], [2.949, -0.055, 14.358], [7.986, 5.497, 18.228], [8.819, 10.203, 14.334], [2.904, 2.363, 15.453], [8.276, 3.856, 22.528], [2.196, 4.292, 16.767], [5.417, 2.107, 20.522], [3.028, 7.356, 22.53], [7.935, 1.824, 16.24], [0.407, 8.822, 17.707], [0.167, 2.104, 20.517], [9.421, 2.104, 22.105], [3.025, 3.856, 22.533], [6.57, 9.292, 13.684], [5.467, 3.855, 22.478], [9.424, 9.105, 22.108], [6.7, 0.268, 18.916], [9.421, 5.604, 22.105], [0.22, 0.357, 22.477], [9.498, 3.406, 15.788], [1.585, 3.856, 21.004], [2.698, 9.107, 20.718], [2.034, 1.701, 13.732], [5.42, 5.605, 20.521], [0.028, 2.334, 14.239], [6.948, 7.329, 18.916], [5.42, 0.877, 14.693], [8.278, 0.358, 22.532], [4.172, 9.106, 22.107], [6.835, 0.356, 21.007], [8.603, 5.168, 16.404], [9.047, 9.016, 18.476], [4.715, 10.191, 13.164], [2.929, 9.492, 17.043], [2.695, 2.107, 20.719], [2.699, 5.605, 20.718], [0.4, 2.046, 18.459], [5.468, 0.357, 22.479], [1.584, 0.355, 21.003], [8.757, 6.386, 14.556], [4.185, 0.96, 18.068], [7.947, 9.106, 20.724], [1.586, 7.356, 21.004], [8.082, 9.279, 16.866], [8.278, 7.353, 22.532], [0.219, 7.357, 22.476], [6.834, 3.856, 21.004], [1.866, 3.571, 18.798], [7.219, -0.098, 15.459], [7.741, 1.947, 18.26], [0.322, 4.168, 13.328], [6.268, 7.384, 13.115], [4.37, 7.653, 18.189], [9.993, 7.469, 11.572], [9.515, 1.049, 13.206], [5.603, 6.815, 18.294], [4.347, 8.081, 13.172], [1.631, 9.723, 17.845], [10.21, 7.18, 15.617], [9.27, 3.344, 18.09], [8.107, 9.415, 13.136], [3.923, 2.586, 19.005], [1.065, 6.377, 15.41], [0.687, 0.86, 12.23], [5.817, 4.06, 15.231], [8.256, 0.252, 11.948], [2.106, 3.509, 12.783], [2.113, 7.768, 11.831], [6.35, 5.028, 14.198], [4.552, 3.582, 11.674], [3.135, 7.461, 16.601], [5.51, 9.726, 16.537], [6.807, 6.453, 14.708], [0.146, 7.261, 17.212]]}, "run_times": ["melt and quench of 2 cells with the learned potential PET-MAD, 64 runs (168 atoms): 2,767 to 6,503 s each on 4 vCPUs (AMD EPYC, Intel Xeon).", "r²SCAN relaxation, 128 runs (168 atoms): 121 to 727 s each on 16 vCPUs (AMD EPYC, Intel Xeon).", "HSE06 single point, 4 runs (168 atoms): 395 to 955 s each on 16 vCPUs (AMD EPYC, Intel Xeon)."]}